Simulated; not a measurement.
{"formula": "SrGe2Br6", "space_group": "P2_1/c", "property": "effective masses", "method": {"name": "r²SCAN+rVV10 without spin–orbit coupling or phonons, as the bare bands' conductivity masses, averaged over each edge's carriers at 300 K", "program": "The DFT code and BoltzTraP2 26.3.1", "known_error": "In our tests against HSE06 with spin–orbit coupling, r²SCAN's mean masses were 8% off for the electrons of 12 semiconductors and 13% off for the holes of nine, which were mostly too light."}, "notes": ["A carrier's mass is the harmonic mean over directions.", "The distance to the next band is the least at one k-point, among the states within 0.1 eV of the edge.", "Coordinates of k are in the reciprocal axes of the conventional cell.", "The remaining notes are on the crystal's structure and ground state.", "The gap of a halide in r²SCAN+rVV10 is typically 25 to 35% too narrow, by our tests."], "structure": {"cell": {"a": 7.485, "b": 6.477, "c": 14.272, "beta": 119.96}, "sites": [["Sr", "2a", 0, 0, 0], ["Ge", "4e", 0.3312, 0.0393, 0.8304], ["Br", "4e", 0.0617, 0.268, 0.8422], ["Br", "4e", 0.3345, 0.2366, 0.6741], ["Br", "4e", 0.365, 0.7456, 0.5211]], "relaxed_in": "r²SCAN+rVV10", "starting_structure": "a calculated one from the Alexandria database"}, "values": {"electron_mass_mₑ": 1.2, "electron_masses_by_direction_mₑ": {"at 4° from a": 0.89, "along b": 0.9, "at 4° from the normal to the ab plane": 5.8}, "electron_density_of_states_mass_mₑ": 3.1, "effective_density_of_conduction_states_at_300_K_per_cm3": 1.4e+20, "conduction_bottom_at": "near k = (0.47, 0, −0.57)", "distance_to_the_next_conduction_band_eV": 0.0, "hole_mass_mₑ": 1.2, "hole_masses_by_direction_mₑ": {"at 12° from a": 0.92, "along b": 1.3, "at 12° from the normal to the ab plane": 1.4}, "hole_density_of_states_mass_mₑ": 1.1, "effective_density_of_valence_states_at_300_K_per_cm3": 3e+19, "valence_top_at": "Γ", "distance_to_the_next_valence_band_eV": 0.16}, "ground_state": {"method": "r²SCAN+rVV10", "program": "dft", "energy_above_hull_meV_per_atom": 39, "magnetic_order": "none"}, "run_times": {"this_property": ["r²SCAN+rVV10 single point with band energies, 6 runs (18 atoms, 18 k-points): from 9 s (bands at 33 k-points) to 76 s (bands at 320 k-points) on 16 vCPUs, summing to 3.7 min.", "r²SCAN+rVV10 single point with band energies (18 atoms, 18 k-points, bands at 1 k-point): 19 s on 4 vCPUs (Intel Xeon).", "BoltzTraP2, band interpolation and Boltzmann transport (18 atoms, 8 bands, 668 irreducible k-points): 14 s on 4 vCPUs (Intel Xeon).", "Together these used 61 vCPU-minutes."]}}